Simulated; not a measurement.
{"formula": "YCu3Zn2", "space_group": "P6/mmm", "property": "orbital make-up of the electronic states", "method": {"name": "r²SCAN, with Löwdin's projections of the states", "program": "our DFT code", "known_error": "In our tests on 61 crystals, our DFT code and VASP agreed within 0.05 eV on a centre and 1 point on a share nine times in ten, but another choice of orbitals often changes a share by 10 to 60% of itself, and typically moves a centre by 0.1 eV, or by 0.3 for an early metal's d and 0.7 for a metal's p."}, "notes": ["Our DFT code projects the states on free atoms' orbitals, made orthogonal by Löwdin's method, and our own script averages over energy, so counts and shares are approximate.", "A shell's centre is the mean energy of the middle 80% of its filled states, over all its element's atoms, and its marks are the means around their 10% and 90% points. Its count includes its share of the bonds, so a formally empty shell has one too.", "In our tests against measurement (in arXiv:1505.05245 and arXiv:2007.11150), r²SCAN put the d states of Zn and Cd 1.6 to 3.2 eV too high.", "Energies are from the Fermi level, and states are counted down to −12 eV, or −17 for Y 4d and Zn 3d. A shell may have gaps between its marks, so its centre is a mean and needn't be a level. Weight in a distant band can pull a mark far out, and the centre too.", "Densities of states are of both spins, and are converged to about 5%, except beside narrow peaks and in dips. Those at the Fermi level are averaged over about 0.1 eV, so beside a steep edge they take in its tail.", "The d shell of Y is wide enough to take in part of the neighbours' states, so its weight in the filled states and at the Fermi level can be too high."], "caution": "Some of these results are doubtful; see the notes after them.", "values": {"filled_shells": {"Y 4d": {"electrons_per_atom": 2.5, "centre_eV": -2.37, "lower_mark_eV": -6.4, "upper_mark_eV": -0.2}, "Cu 3d": {"electrons_per_atom": 9.8, "centre_eV": -3.15, "lower_mark_eV": -4.1, "upper_mark_eV": -2.3}, "Zn 3d": {"electrons_per_atom": 9.9, "centre_eV": -7.61, "lower_mark_eV": -7.8, "upper_mark_eV": -7.2}}, "states_at_the_fermi_level_per_eV_per_atom": 0.51, "mean_states_per_eV_per_atom_in_ranges_from_the_fermi_level": {"−1.5 to 0 eV": 0.44, "−0.3 to 0 eV": 0.56, "0 to 0.3 eV": 0.49, "0 to 1.5 eV": 0.44}, "shares_at_the_fermi_level_percent": {"Y 4d": 42, "Cu 3d": 11, "Zn 3d": 1, "the rest": 46}, "states_at_the_fermi_level_per_eV_per_atom_of_its_element": {"Y 4d": 1.27, "Cu 3d": 0.12, "Zn 3d": 0.015}}, "structure": {"cell": {"a": 5.151, "c": 4.008}, "sites": [["Y", "1a", 0, 0, 0], ["Cu", "3g", 0.5, 0, 0.5], ["Zn", "2c", "1/3", "2/3", 0]], "relaxed_in": "r²SCAN", "starting_structure": "a calculated one from the Alexandria database"}, "ground_state": {"method": "r²SCAN", "program": "our DFT code", "energy_above_hull_meV_per_atom": 38, "magnetic_order": "none"}, "notes_on_the_results": {"notes": ["Within 1.5 eV of the Fermi level the density of states, per eV and atom and averaged over about 0.1 eV, is highest (0.56) at −0.20 eV. Within 1.5 eV of the Fermi level it is lowest (0.23) at the upper end of that range.", "The rest of the states lies in shells that aren't named, such as most elements' outer s, or in no orbital, as between the atoms. At the Fermi level it is so large that the named shells are a poor description. Most metals' empty p shells aren't projected on, so their neighbours' counts and shares take in part of that weight.", "The remaining notes are on the crystal's structure and ground state.", "Another structure of this formula, one built by analogy with a form of CeCu₃Al₂, in space group Cmmm, lies 38 meV per atom below the crystal."]}, "run_times": {"this_property": ["Our DFT code, r²SCAN single point with density of states (6 atoms, 576 k-points, 3,600-point k-mesh for the density of states): 42 s on 4 vCPUs (Intel Xeon)."]}}